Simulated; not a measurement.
{"formula": "BaPd6In4", "space_group": "P-6m2", "property": "orbital make-up of the electronic states", "method": {"name": "r²SCAN, with Löwdin's projections of the states", "program": "our DFT code", "known_error": "In our tests on 61 crystals, our DFT code and VASP agreed within 0.05 eV on a centre and 1 point on a share nine times in ten, but another choice of orbitals often changes a share by 10 to 60% of itself, and typically moves a centre by 0.1 eV, or by 0.3 for an early metal's d and 0.7 for a metal's p."}, "notes": ["Our DFT code projects the states on free atoms' orbitals, made orthogonal by Löwdin's method, and our own script averages over energy, so counts and shares are approximate.", "A shell's centre is the mean energy of the middle 80% of its filled states, over all its element's atoms, and its marks are the means around their 10% and 90% points. Its count includes its share of the bonds, so a formally empty shell has one too.", "Energies are from the Fermi level, and states are counted down to −12 eV, or −17 for Ba 5p, In 5s and In 5p. A shell may have gaps between its marks, so its centre is a mean and needn't be a level. Weight in a distant band can pull a mark far out, and the centre too.", "Densities of states are of both spins, and are converged to about 5%, except beside narrow peaks and in dips. Those at the Fermi level are averaged over about 0.1 eV, so beside a steep edge they take in its tail.", "The rest of the states lies in shells that aren't named, such as most elements' outer s, or in no orbital, as between the atoms. Most metals' empty p shells aren't projected on, so their neighbours' counts and shares take in part of that weight.", "The empty d shell of Ba is projected on for the shares, and not for the counts.", "The d shell of Ba is wide enough to take in part of the neighbours' states, so its weight at the Fermi level can be too high.", "These states are calculated without spin–orbit coupling, which would split Ba 5p and In 5p."], "values": {"filled_shells": {"Ba 5p": {"electrons_per_atom": 5.9, "centre_eV": -13.48, "lower_mark_eV": -13.7, "upper_mark_eV": -12.5}, "Pd 4d": {"electrons_per_atom": 9.4, "centre_eV": -2.83, "lower_mark_eV": -4.2, "upper_mark_eV": -1.7}, "In 5s": {"electrons_per_atom": 1.2, "centre_eV": -5.69, "lower_mark_eV": -8.0, "upper_mark_eV": -1.1}, "In 5p": {"electrons_per_atom": 2.0, "centre_eV": -3.05, "lower_mark_eV": -6.3, "upper_mark_eV": -0.5}}, "states_at_the_fermi_level_per_eV_per_atom": 0.41, "mean_states_per_eV_per_atom_in_ranges_from_the_fermi_level": {"−1.5 to 0 eV": 0.38, "−0.3 to 0 eV": 0.39, "0 to 0.3 eV": 0.42, "0 to 1.5 eV": 0.42}, "shares_at_the_fermi_level_percent": {"In 5p": 41, "Pd 4d": 31, "Ba 5d": 12, "In 5s": 6, "the rest": 10}, "states_at_the_fermi_level_per_eV_per_atom_of_its_element": {"Ba 5d": 0.54, "Pd 4d": 0.23, "In 5s": 0.072, "In 5p": 0.46}}, "structure": {"cell": {"a": 7.733, "c": 4.269}, "sites": [["Ba", "1a", 0, 0, 0], ["Pd", "3j", 0.5351, 0.4649, 0], ["Pd", "3k", 0.2064, 0.7936, 0.5], ["In", "1c", "1/3", "2/3", 0], ["In", "3k", 0.7995, 0.2005, 0.5]], "relaxed_in": "r²SCAN", "starting_structure": "a calculated one from the Alexandria database"}, "ground_state": {"method": "r²SCAN", "program": "our DFT code", "energy_above_hull_meV_per_atom": 76, "magnetic_order": "none"}, "repeats": [{"of": "the analysis of the shells", "report": ["Our own script projected VASP's r²SCAN states of our DFT code's structure on free atoms' orbitals, made orthogonal by Löwdin's method, so counts and shares are approximate.", "Filled states per atom, of the shells that this analysis covers, with their centre, and in brackets their mean energies around the 10% and the 90% mark: Ba 5p, 5.9 electrons at −13.48 eV (−13.73 to −12.53); Pd 4d, 9.4 electrons at −2.83 eV (−4.18 to −1.74); In 5s, 1.2 electrons at −5.66 eV (−8.00 to −1.08); In 5p, 2.0 electrons at −3.07 eV (−6.48 to −0.51).", "Energies are from the Fermi level, and states are counted down to −12 eV, or −17 for Ba 5p, In 5s and In 5p. A shell may have gaps between its marks, and a little weight in a distant band can pull either one far out."]}, {"of": "the analysis of the Fermi level", "report": ["Our own script projected VASP's r²SCAN states of our DFT code's structure on free atoms' orbitals, made orthogonal by Löwdin's method, so counts and shares are approximate.", "States at the Fermi level, per eV and per atom of each element: Ba 5d 0.520, Pd 4d 0.218, In 5s 0.068 and In 5p 0.435. So the states there are 12% Ba 5d, 31% Pd 4d, 6% In 5s, 41% In 5p and 10% in other orbitals. The d shell of Ba is wide enough to take in part of its neighbours' states, so its share can be too high.", "All the states, of both spins, per eV and atom: 0.389 at the Fermi level. Below it they average 0.389 over 0.3 eV and 0.380 over 1.5 eV, and above it 0.419 and 0.417.", "Within 1.5 eV of the Fermi level, and averaged over about 0.1 eV, that density is highest (0.78) at the lower end of that range. It is lowest (0.22) at −0.65 eV."]}], "notes_on_the_results": {"notes": ["Within 1.5 eV of the Fermi level the density of states, per eV and atom and averaged over about 0.1 eV, is highest (0.77) at the lower end of that range. Within 1.5 eV of the Fermi level it is lowest (0.22) at −0.65 eV."]}, "run_times": {"this_property": ["Our DFT code, r²SCAN single point with density of states, 2 runs (11 atoms, 288 k-points, 1,500-point k-mesh for the density of states): 29 to 34 s each on 16 vCPUs (AMD EPYC).", "Of these, the runs added for the analysis of the shells (methods run: r²SCAN) used 9.1 vCPU-minutes.", "Of these, the runs added for the analysis of the Fermi level (methods run: r²SCAN) used 7.7 vCPU-minutes.", "A calculation may also rest on runs that weren't added for it."]}}